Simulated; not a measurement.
{"formula": "Sm3Au3Sb4", "space_group": "I-43d", "property": "piezoelectric response", "method": {"name": "r²SCAN+rVV10, from the Berry phases and stresses of strained cells, the Born charges and the vibrations at Γ, at 0 K, with the response to a field in r²SCAN", "program": "our DFT code", "known_error": "In our tests of r²SCAN on three crystals like wurtzite, d₃₃ was 2 to 20% from the measured one, and a soft crystal's coefficients, or those whose electrons' and atoms' parts largely cancel, can be much further off; none of those tests used our PAW files with 4f in the core."}, "notes": ["The coefficients are the independent ones of one domain, in Voigt's notation, with x along a and y in the plane of a and b. e is for a held strain, and d for a free crystal. Both change sign in the inverted crystal.", "The values leave out spin–orbit coupling.", "The remaining notes are on the crystal's structure and ground state.", "Sm is calculated as trivalent, with its 4f electrons held in the core, so their moment and levels are left out. Its PAW file is pslibrary's, regenerated with an added f projector that was set by agreement with VASP.", "Sm's empty 4f level may really lie below the conduction band, and narrow the gap.", "Without spin–orbit coupling, a narrow gap in r²SCAN+rVV10 of a compound of Sb, Te, Hg or Tl can be too wide as well as too narrow.", "The ground state's values with spin–orbit coupling are our DFT code's without it, plus the changes that VASP finds in r²SCAN, since our DFT code can't add it with our PAW files that hold 4f electrons in the core."], "values": {"largest_longitudinal_e_C_per_m2": 0.8, "largest_longitudinal_d_pC_per_N": 8.3, "largest_shear_d_pC_per_N": 14.5, "size_of_hydrostatic_d_pC_per_N": 0.0, "largest_longitudinal_g_mV_m_per_N": 31.3, "largest_thickness_coupling_k2_percent": 1.6, "largest_shear_thickness_coupling_k2_percent": 3.8, "largest_clamped_film_e31f_C_per_m2": 0.76, "largest_harvesting_figure_GPa": 2.2, "e_C_per_m2": {"e14": -0.7}, "d_pC_per_N": {"d14": -14.5}, "elastic_constants_GPa": {"C11": 148, "C12": 60.6, "C44": 48.2}}, "structure": {"cell": {"a": 9.947}, "sites": [["Sm", "12a", 0.375, 0, 0.25], ["Au", "12b", 0.875, 0, 0.25], ["Sb", "16c", 0.0866, 0.0866, 0.0866]], "relaxed_in": "r²SCAN+rVV10", "starting_structure": "a calculated one from the Materials Project"}, "ground_state": {"method": "r²SCAN+rVV10", "program": "our DFT code", "energy_above_hull_meV_per_atom": 0, "magnetic_order_without_4f_moments": "none"}, "notes_on_the_results": {"notes": ["The longitudinal e is largest in size along [111], at −0.80 C/m². Of that, −0.18 comes from the electrons with the atoms held, and −0.62 from the atoms' shifts.", "A plate's most nearly longitudinal thickness vibration has a coupling k² of up to 1.6%, with the plate's normal along [111]. Along it, the static permittivity with the cell held is 28.9, and the stiffness against stretching is 154 GPa. A shear thickness vibration's k² is up to 3.8%, with the normal along [110]. Its motion is along (x, y, z) = (0.00, 0.00, 1.00), with an e of 0.70 C/m² in size and a stiffness at zero field of 48.2 GPa. The static permittivity along that normal is 28.9.", "In a film that its substrate holds in the plane, the transverse coefficient e₃₁,f, which is the charge on its faces for a stretch in the plane, is up to 0.76 C/m² in size, with the film's normal along (x, y, z) = (0.45, 0.45, 0.77). With that normal, e₃₁,f is +0.76 C/m² for a stretch along (x, y, z) = (0.71, −0.71, 0.00), against +0.35 for one across that. Of the +0.76, +0.17 comes from the electrons with the atoms held, and +0.59 from the atoms' shifts. The harvesting figure e₃₁,f²/ε is up to 2.2 GPa, with the normal along (x, y, z) = (0.45, 0.45, 0.77), where the film's relative permittivity is 29.6.", "In size, the largest longitudinal d is 8.3 pC/N, along [111]. The largest voltage coefficient g of a plate with electrodes on its faces, which is d over the free crystal's permittivity, both along its normal, is 31.3 mV m/N, along [111]. The largest shear coefficient of any cut is 14.5 pC/N in size, with the field along [001], and the shear in the plane normal to the field. The crystal isn't polar, so an equal pressure on all sides gives no polarisation."]}, "run_times": {"this_property": ["Our DFT code, r²SCAN+rVV10 finite-difference Γ-point phonons with their ground state (20 atoms, 4×4×4 k-mesh): 6.1 min on 16 vCPUs (Intel Xeon).", "Our DFT code, r²SCAN DFPT permittivity and Born charges with their ground state (20 atoms, 4×4×4 k-mesh, 8×8×8 k-mesh for the field's response in a reduced basis): 6.1 min on 16 vCPUs (Intel Xeon).", "Our DFT code, r²SCAN+rVV10 single point with Berry-phase polarisation, 3 runs (20 atoms, 6×6×6 k-mesh): 25 s to 1.9 min each on 16 vCPUs (Intel Xeon), summing to 4.2 min.", "Together these used 4.4 vCPU-hours."]}}